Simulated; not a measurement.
{"material": "amorphous SiO₂/largely crystalline HfO₂ with an oxide layer of 50% Al and 50% Dy, at 3.6×10¹⁴ cations/cm²", "family": "thinner and thicker dipole layers between amorphous silica and largely crystalline hafnia", "design": {"dopant": "Al", "codopant": "Dy", "share": 50, "cations": 4}, "added_cations_1e14_per_cm2": {"Al": 1.81, "Dy": 1.81}, "method": "Learned potentials made this structure. NEP89 quenched the two films, and PET-MAD relaxed them, and then, with every mass set to 25 u, melted the middle of the stack at 5000 K, held it at 3200 K for 4.5 ps, cooled it to 1400 K in 9 ps and then to 100 K, and relaxed it. r²SCAN in our DFT code at 500 eV (PAW, Γ point, dipole correction) then relaxed it for up to 12 steps, towards 0.12 eV/Å. Atoms tagged 0 stayed where the potentials put them, and those tagged 2 moved as one body. The undoped stacks' and crystalline oxides' values were calculated beforehand in our DFT code, with the same PAW files. A threshold shift is the vacuum step of a blank, which is the same stack with a layer of HfO₂, less this stack's. The learned potential is poor for open 4f shells, so it melted Y in place of Dy, and only the DFT relaxation tells the two apart. There Dy is trivalent, with its 4f electrons held in the core, so their levels are left out of the gap. The blank's layer has as many cations as this one. What HSE06 adds to the blank is taken from a blank with eight. No cell was tested for whether bonds still join the silica to the hafnia.", "check_against_measurements": "At this dose the method failed its check. With La, Al and Y, mean shifts from the blank were 0.165 V off, where predicting no shift gives 0.166, though the three came out in the measured order. From the stack with no layer, which wasn't the check's zero, they were 0.05 V off. The measured values were interpolated or scaled from other doses, and the other elements and quantities are unchecked at this one. Measured with Al alone, in other stacks: +40 mV for each 10¹⁴/cm² (Suarez-Segovia et al., IEEE Electron Device Letters), and +0.12 V for 0.56 nm of its oxide (Zheng et al., IEEE Transactions on Electron Devices, 2022). Measured with Dy alone, in other stacks: about −0.25 V from a 1 nm cap, of which an unknown share reached the interface (Van Elshocht et al., Journal of Vacuum Science and Technology B 27, 209, 2009).", "limits": "There is no silicon channel, gate metal or fixed charge, and the layer was put at the interface by hand. The potentials have no explicit long-range electrostatics. PET-MAD's energies favour large dipoles more than r²SCAN's do, so it probably exaggerates differences between layers. The slab's free faces can set its gap. The melt's height is fixed by an assumed volume for each oxide, which the added thickness mostly repeats.", "note": "This is one small glass. Its step scatters from glass to glass by 0.6 to 1.2 V, depending on the layer, so only the mean of many is a prediction. A state's shares are as our DFT code divides it among the atoms, and another division would give other shares.", "caution": "Some of these results are doubtful; see the notes after them.", "zero_of_the_shifts": "The blank only adds HfO₂ to HfO₂, which should shift nothing, yet its vacuum step lies 0.21 ± 0.05 V from that of the stack with no layer, for an unknown cause. So the zero of these shifts is unsure by about that much, and those from the blank were mostly more negative than the measured ones. This layer's mean shift is negative from the blank and positive from the stack with no layer, so the calculation doesn't show which way it moves a threshold.", "threshold_shift_of_all_cells_V": {"mean": -0.112, "standard_error": 0.088, "cells": 124, "mean_from_the_stack_with_no_layer": 0.103}, "r2SCAN": {"vacuum_step_hafnia_less_silica_eV": -2.314, "slab_gap_eV": 3.427, "highest_filled_state_shares": {"O": 0.95, "Si": 0.04, "Hf": 0.0, "Dy": 0.01, "Al": 0.0}, "lowest_empty_state_shares": {"O": 0.4, "Si": 0.02, "Hf": 0.58, "Dy": 0.0, "Al": 0.0}, "threshold_shift_V": 0.917, "largest_force_left_eV_per_angstrom": 0.037, "dopants": {"Al": {"effective_coordination_number": 4.36, "oxygen_bond_angstrom": 1.802, "share_of_its_oxygens_on_Si": 0.22, "share_of_its_oxygens_on_Hf": 0.89}, "Dy": {"effective_coordination_number": 4.92, "oxygen_bond_angstrom": 2.252, "share_of_its_oxygens_on_Si": 0.7, "share_of_its_oxygens_on_Hf": 0.4}}, "Si_O_Si_bridges": 40, "oxygens_on_one_Si": 17, "O_O_bonds": 0}, "structure_from_the_learned_potentials": {"cell_angstrom": [10.5, 10.5, 28.0], "elements": "O Si Si Si O O O Si O O O Si Si O Si O Si Si Si O Si O O Si O O O Si Si O O O O O Si O O Si O O Si O O O O Si O O Si O O O O Si O Si O O O Si Si O O Si O O O O O O O O O O O O O O O Hf O O O Hf O O O Hf O O Hf O Hf O O O O Hf O O O Hf O O Hf O O Hf Hf Hf O O O Hf O Hf O O O O O Hf Hf Hf Hf O O O Hf Hf O O Hf O O O Hf Hf Hf O Hf O O O O Dy O Al O O O Al Dy O", "tags": "0011110000011011100100011010011000111010011111001101010011111000110111101221211111121212122121112112222112212112212122121212211112221222112122211111111111", "positions_angstrom": [[3.377, 3.662, 6.078], [4.443, 4.417, 7.062], [7.347, 6.817, 9.09], [3.704, 7.935, 18.738], [7.342, 8.083, 13.954], [10.337, 5.658, 11.825], [4.053, 10.207, 8.526], [3.452, 9.07, 7.524], [10.32, 10.194, 5.891], [0.429, 7.787, 7.174], [9.6, 4.135, 7.389], [4.605, 9.063, 12.311], [4.839, 0.141, 9.863], [0.727, 4.237, 5.434], [3.952, 1.956, 15.177], [5.858, 9.954, 12.865], [0.728, 7.102, 11.658], [1.226, 7.245, 8.523], [0.24, 4.218, 8.508], [4.46, 3.03, 16.368], [5.361, 7.169, 7.006], [0.87, 9.965, 8.346], [9.397, 2.346, 5.4], [7.351, 9.359, 12.942], [0.668, 1.301, 10.263], [4.699, 8.564, 6.619], [8.266, 4.029, 11.785], [9.644, 3.925, 5.802], [10.428, 0.563, 9.021], [10.46, 8.108, 12.691], [9.037, 0.028, 9.645], [4.219, 6.012, 6.939], [7.773, 5.666, 8.034], [6.551, 6.678, 6.014], [0.903, 1.67, 11.834], [4.776, 1.752, 9.9], [10.092, 3.809, 9.886], [0.819, 9.331, 6.846], [4.626, 0.516, 15.504], [2.749, 7.837, 8.361], [1.814, 3.294, 6.28], [8.225, 8.183, 9.053], [4.428, 2.409, 13.687], [4.447, 6.461, 15.437], [6.244, 3.929, 10.151], [3.391, 3.107, 12.645], [6.019, 4.172, 6.669], [0.948, 5.666, 8.619], [7.851, 9.485, 9.965], [6.395, 10.167, 9.717], [9.992, 1.498, 7.768], [8.439, 10.403, 13.511], [1.41, 1.772, 5.87], [4.759, 3.354, 9.947], [2.364, 9.515, 6.395], [7.235, 5.285, 6.524], [2.034, 6.64, 12.472], [0.166, 3.11, 12.284], [0.798, 7.625, 10.113], [9.791, 4.174, 11.412], [6.917, 4.835, 11.338], [4.112, 3.984, 8.586], [5.928, 7.349, 8.534], [10.37, 1.303, 6.186], [7.414, 6.187, 10.562], [0.489, 0.528, 12.856], [1.483, 3.366, 7.878], [7.878, 8.944, 11.47], [4.02, 10.034, 11.13], [6.013, 5.064, 12.605], [3.939, 3.847, 11.281], [8.346, 4.826, 5.408], [8.597, 3.986, 18.551], [3.415, 5.416, 20.782], [10.414, 0.164, 20.779], [8.42, 9.282, 18.614], [6.913, 7.943, 20.592], [5.222, 1.526, 18.939], [3.234, 0.802, 17.665], [3.498, 2.785, 18.408], [8.703, 1.468, 18.963], [0.367, 4.497, 17.628], [2.738, 4.302, 13.506], [10.415, 3.942, 22.168], [9.55, 5.007, 15.255], [8.663, 2.648, 22.539], [8.532, 6.767, 19.014], [1.664, 1.278, 21.062], [0.424, 9.907, 17.968], [5.163, 7.9, 22.547], [3.415, 3.94, 22.164], [10.43, 6.873, 17.227], [5.166, 1.277, 21.062], [5.144, 4.019, 18.744], [2.082, 7.071, 18.796], [5.004, 9.114, 18.896], [3.413, 2.689, 20.578], [6.855, 7.958, 18.441], [4.918, 6.717, 18.629], [1.668, 5.088, 22.598], [3.414, 0.162, 20.776], [8.664, 6.534, 21.079], [1.663, 2.648, 22.532], [6.601, 9.268, 16.775], [8.654, 0.273, 17.247], [8.664, 10.344, 22.596], [10.415, 5.418, 20.786], [6.848, 2.977, 18.388], [10.413, 9.197, 22.174], [10.223, 9.614, 13.916], [2.456, 1.947, 12.055], [5.164, 2.646, 22.534], [10.407, 2.693, 20.58], [4.893, 5.09, 16.897], [5.165, 5.087, 22.597], [10.183, 8.22, 18.571], [10.405, 7.944, 20.593], [8.662, 7.901, 22.554], [9.116, 9.338, 15.801], [6.913, 2.691, 20.579], [1.415, 9.509, 15.283], [8.664, 1.281, 21.064], [10.282, 2.814, 18.464], [5.166, 6.529, 21.075], [6.916, 3.94, 22.167], [3.677, 8.642, 13.626], [3.371, 8.576, 17.217], [1.605, 2.08, 18.9], [2.954, 8.002, 15.359], [3.414, 9.196, 22.171], [6.916, 5.416, 20.784], [1.665, 10.343, 22.592], [8.874, 5.404, 17.013], [5.163, 10.343, 22.593], [1.662, 7.901, 22.546], [8.666, 5.089, 22.6], [1.531, 0.521, 16.648], [5.168, 0.14, 17.378], [6.914, 9.195, 22.173], [6.948, 1.349, 17.075], [1.664, 6.53, 21.076], [6.915, 0.163, 20.779], [3.412, 7.941, 20.59], [7.529, 6.991, 16.709], [2.327, 1.877, 15.352], [0.804, 5.174, 14.027], [6.821, 4.469, 16.884], [7.622, 8.35, 15.608], [4.988, 7.646, 11.702], [2.96, 4.716, 17.619], [10.203, 1.582, 16.763], [1.519, 5.833, 17.373], [4.256, 6.136, 12.991], [1.801, 6.398, 15.62]]}, "structure_after_r2SCAN": {"cell_angstrom": [10.5, 10.5, 28.0], "elements": "O Si Si Si O O O Si O O O Si Si O Si O Si Si Si O Si O O Si O O O Si Si O O O O O Si O O Si O O Si O O O O Si O O Si O O O O Si O Si O O O Si Si O O Si O O O O O O O O O O O O O O O Hf O O O Hf O O O Hf O O Hf O Hf O O O O Hf O O O Hf O O Hf O O Hf Hf Hf O O O Hf O Hf O O O O O Hf Hf Hf Hf O O O Hf Hf O O Hf O O O Hf Hf Hf O Hf O O O O Dy O Al O O O Al Dy O", "tags": "0011110000011011100100011010011000111010011111001101010011111000110111101221211111121212122121112112222112212112212122121212211112221222112122211111111111", "positions_angstrom": [[3.377, 3.662, 6.078], [4.443, 4.417, 7.062], [7.363, 6.829, 9.068], [3.957, 7.979, 18.556], [7.471, 8.032, 13.833], [10.365, 5.671, 11.791], [4.053, 10.207, 8.526], [3.452, 9.07, 7.524], [10.32, 10.194, 5.891], [0.429, 7.787, 7.174], [9.6, 4.135, 7.389], [4.744, 9.07, 12.197], [4.894, 0.167, 9.811], [0.727, 4.237, 5.434], [4.192, 1.953, 15.01], [5.998, 9.932, 12.786], [0.78, 7.084, 11.593], [1.226, 7.245, 8.523], [0.24, 4.218, 8.508], [4.729, 3.031, 16.179], [5.361, 7.169, 7.006], [0.87, 9.965, 8.346], [9.397, 2.346, 5.4], [7.487, 9.329, 12.857], [0.69, 1.311, 10.25], [4.699, 8.564, 6.619], [8.317, 4.0, 11.783], [9.644, 3.925, 5.802], [10.428, 0.563, 9.021], [10.601, 8.094, 12.679], [9.046, 0.05, 9.644], [4.219, 6.012, 6.939], [7.773, 5.666, 8.034], [6.551, 6.678, 6.014], [0.998, 1.718, 11.788], [4.878, 1.776, 9.849], [10.101, 3.792, 9.882], [0.819, 9.331, 6.846], [4.845, 0.502, 15.332], [2.749, 7.837, 8.361], [1.814, 3.294, 6.28], [8.243, 8.191, 8.969], [4.626, 2.376, 13.502], [4.644, 6.505, 15.295], [6.329, 3.955, 10.09], [3.535, 3.12, 12.558], [6.019, 4.172, 6.669], [0.948, 5.666, 8.619], [7.885, 9.478, 9.898], [6.431, 10.156, 9.666], [9.992, 1.498, 7.768], [8.576, 10.356, 13.458], [1.41, 1.772, 5.87], [4.845, 3.374, 9.896], [2.364, 9.515, 6.395], [7.235, 5.285, 6.524], [2.123, 6.573, 12.312], [0.273, 3.157, 12.271], [0.782, 7.66, 10.082], [9.834, 4.177, 11.401], [7.003, 4.837, 11.295], [4.112, 3.984, 8.586], [5.928, 7.349, 8.534], [10.37, 1.303, 6.186], [7.507, 6.195, 10.538], [0.617, 0.59, 12.837], [1.483, 3.366, 7.878], [7.985, 8.914, 11.389], [4.104, 10.09, 11.107], [6.099, 5.074, 12.56], [4.035, 3.904, 11.215], [8.346, 4.826, 5.408], [8.845, 4.003, 18.365], [3.667, 5.467, 20.576], [10.666, 0.216, 20.573], [8.65, 9.32, 18.428], [7.166, 7.994, 20.386], [5.481, 1.577, 18.741], [3.497, 0.84, 17.508], [3.744, 2.832, 18.207], [8.95, 1.497, 18.762], [0.621, 4.503, 17.418], [2.935, 4.288, 13.485], [10.667, 3.993, 21.962], [9.724, 4.996, 15.087], [8.915, 2.699, 22.333], [8.78, 6.806, 18.823], [1.916, 1.329, 20.856], [0.665, 9.942, 17.817], [5.416, 7.951, 22.341], [3.667, 3.991, 21.959], [10.67, 6.88, 17.05], [5.418, 1.328, 20.856], [5.394, 4.065, 18.545], [2.342, 7.086, 18.598], [5.254, 9.156, 18.733], [3.665, 2.74, 20.372], [7.096, 7.991, 18.26], [5.162, 6.759, 18.449], [1.92, 5.139, 22.393], [3.666, 0.213, 20.57], [8.916, 6.585, 20.873], [1.916, 2.699, 22.326], [6.815, 9.272, 16.6], [8.896, 0.306, 17.061], [8.917, 10.396, 22.39], [10.667, 5.469, 20.58], [7.089, 3.003, 18.176], [10.665, 9.248, 21.968], [10.396, 9.626, 13.845], [2.555, 2.006, 11.955], [5.416, 2.698, 22.328], [10.659, 2.744, 20.375], [5.149, 5.114, 16.697], [5.417, 5.138, 22.391], [10.405, 8.248, 18.365], [10.657, 7.996, 20.387], [8.914, 7.952, 22.348], [9.341, 9.278, 15.698], [7.165, 2.742, 20.373], [1.621, 9.54, 15.162], [8.916, 1.332, 20.858], [10.53, 2.837, 18.256], [5.419, 6.58, 20.869], [7.168, 3.991, 21.961], [3.801, 8.612, 13.479], [3.607, 8.646, 17.063], [1.849, 2.101, 18.685], [3.139, 8.03, 15.229], [3.666, 9.247, 21.965], [7.168, 5.467, 20.578], [1.918, 10.394, 22.387], [9.09, 5.413, 16.833], [5.415, 10.394, 22.388], [1.914, 7.952, 22.34], [8.918, 5.14, 22.394], [1.785, 0.552, 16.513], [5.41, 0.165, 17.199], [7.167, 9.246, 21.967], [7.194, 1.361, 16.874], [1.917, 6.582, 20.87], [7.167, 0.214, 20.573], [3.664, 7.992, 20.384], [7.733, 6.99, 16.556], [2.571, 1.897, 15.215], [0.987, 5.152, 13.878], [7.071, 4.464, 16.68], [7.82, 8.339, 15.457], [5.111, 7.666, 11.55], [3.206, 4.735, 17.398], [10.443, 1.594, 16.558], [1.755, 5.851, 17.177], [4.355, 6.171, 12.864], [2.003, 6.424, 15.429]]}, "notes_on_the_results": {"known_limit": "Where our DFT code holds a lanthanide's 4f shell in the core, it uses pslibrary's PAW files with an added f projector. That projector was set by agreement with VASP, so a repeat in VASP isn't wholly independent. "}, "run_times": ["melt and quench of 2 cells with the learned potential PET-MAD, 64 runs (154 atoms): 1,965 to 4,939 s each on 4 vCPUs (AMD EPYC, Intel Xeon).", "r²SCAN relaxation in our DFT code, 126 runs (154 atoms): 100 to 594 s each on 16 vCPUs (AMD EPYC, Intel Xeon).", "HSE06 single point in our DFT code, 4 runs (154 atoms): 413 to 609 s each on 16 vCPUs (AMD EPYC)."]}